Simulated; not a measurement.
{"formula": "CaLaFe2O6", "space_group": "Pmn2_1", "property": "plasma frequency and Fermi velocity", "method": {"name": "r²SCAN+U (U = 2.5 eV on Fe)", "program": "The DFT code and BoltzTraP2 26.3.1", "known_error": "In our tests on 28 metals, its plasma frequencies missed the measured ones by 13% in the median and were mostly too high, most of all in the magnets Fe and FeSn, at 1.7 and 2.6 times the measured."}, "notes": ["BoltzTraP2 interpolated the bands from 7446 irreducible k-points. The sums over the Fermi surface are at 300 K, without spin–orbit coupling. The plasma frequency is Drude's, unscreened. All electrons are taken to have one mean free path λ, which isn't calculated. Correlations that make electrons heavier are left out.", "These figures depend on the U, and this method can leave a real Mott insulator metallic.", "These are the figures of the magnetic order that is given, and can change much with that order.", "The remaining notes are on the crystal's structure and ground state.", "r²SCAN+U can choose the wrong magnetic order, or give one to a crystal that really has none."], "caution": "The crystal's structure or ground state is in some doubt; see the notes after the results.", "structure": {"cell": {"a": 7.706, "b": 5.479, "c": 5.45}, "sites": [["Ca", "2a", 0, 0.2104, 0], ["La", "2a", 0, 0.7232, 0.4864], ["Fe", "4b", 0.2493, 0.2505, 0.4914], ["O", "2a", 0, 0.2612, 0.5667], ["O", "2a", 0, 0.7657, 0.9279], ["O", "4b", 0.2105, 0.4638, 0.2057], ["O", "4b", 0.216, 0.9698, 0.2707]], "relaxed_in": "r²SCAN+U (U = 2.5 eV on Fe)", "starting_structure": "a calculated one from the Materials Project"}, "values": {"plasma_frequency_eV": 2.51, "rms_fermi_velocity_1e5_m_per_s": 4.78, "resistivity_times_mean_free_path_1e-16_ohm_m2": 39.0, "lowest_plasma_frequency_eV": 2.44, "highest_plasma_frequency_eV": 2.6, "resistivity_times_mean_free_path_along_best_axis_1e-16_ohm_m2": 36.7, "resistivity_times_mean_free_path_along_worst_axis_1e-16_ohm_m2": 41.2, "spin_polarisation_of_current_percent": 100}, "ground_state": {"method": "r²SCAN+U", "program": "dft", "energy_above_hull_meV_per_atom": 8, "magnetic_order": "ferromagnetic", "kind_of_order_is_decided_in_this_method": false}, "notes_on_the_results": {"notes": ["The plasma frequency is 2.60 eV along b, 2.48 along c and 2.44 along a, with a root mean square of 2.51.", "The resistivity times λ is 36.7 × 10⁻¹⁶ Ω m² along b, 39.5 along c and 41.2 along a, with a harmonic mean of 39.0.", "The mean plasma frequency is 2.51 eV for the majority spin and 0.00 eV for the minority spin, which add in squares. In these sums the two spins have 0.12 and 0.00 states per eV and atom. With one relaxation time, the current's spin polarisation is 100%, in favour of the majority spin.", "The remaining notes are on the crystal's structure and ground state.", "The magnetic order is undecided, since the lowest states are too close to rank with confidence.", "The crystal comes out as a metal with its U, which suits insulators: a U favours moments, and an order of charges or orbitals that would open a gap can be missed."]}, "run_times": {"this_property": ["r²SCAN+U single point with band energies, 33 runs (20 atoms, 420 k-points, spin-polarised): from 58 s (bands at 72 k-points) to 2.8 min (bands at 320 k-points) on 16 vCPUs (AMD EPYC), summing to 62 min.", "BoltzTraP2, band interpolation and Boltzmann transport, 5 runs (20 atoms, 4 bands): from 2 s (72 irreducible k-points) to 32 s (2,700 irreducible k-points) on 4 vCPUs (AMD EPYC), summing to 46 s.", "BoltzTraP2, band interpolation and Boltzmann transport (20 atoms, 4 bands, 7,446 irreducible k-points): 6.0 min on 32 vCPUs (AMD EPYC).", "Together these used 20 vCPU-hours."]}}